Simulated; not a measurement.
{"fragment": "O", "formula": "O", "covered_by": "O*, 21 in the cell, or 18.9 a nm²", "face": "Mo(321)", "about": "Part of a network of reactions for the thermal atomic layer deposition of Mo on itself. The slab was cut from the crystal at rev-vdW-DF2's lattice (a = 3.149 Å), and is 8.2 Å thick, with its lowest 45% of atoms held. It has narrow (110) terraces, between close-packed steps. In rev-vdW-DF2's tests of this slab with Cl, CO and an adatom, a finer k-mesh than the energies' moved an energy of adsorption by up to 0.02 eV (0.9%), a wider cell (where the site was the same) by 0.010 eV (0.5%), and more held layers by 0.007 eV (0.4%), where the percentages are of those energies' mean size.", "method": "Plane-wave PAW DFT in our DFT code. rev-vdW-DF2 made the structures and vibrations, from starts that learned potentials proposed, and r²SCAN+rVV10, optB88-vdW and RPBE are single points on those structures. optB88-vdW is close kin to rev-vdW-DF2, so their agreement shows little. RPBE has no dispersion, so it binds large fragments too weakly, to the slab and to each other. A star marks what is adsorbed. Energies are electronic, with no zero-point energy unless they say so. PET-MAD ran with D3 dispersion. The slab is Mo66, with its lowest 30 atoms held, in a cell of 1.11 nm² by 25 Å, with a dipole correction. Its k-mesh is 2×2 shifted for structures and 3×3 for energies, which are extrapolated from a Gaussian smearing of 0.2 eV. Each energy had a search for lower electronic states. rev-vdW-DF2's also tested for a magnet, and the other methods have spin only where it found one. In a bond or a structure the slab's atoms are marked (s) and the layer's (l), and z is from the slab's highest atom under the layer alone. Atoms count as bonded within 1.22 times the sum of their covalent radii plus 0.1 Å, and hollows of different stacking aren't told apart. Wavenumbers are with the slab held still, so by the reduced mass the stretch of a bond to one of its atoms is too low, by up to about half where that atom is much the lighter. The layer is held still too, so the stretch of a heavy atom's bond to one of its light atoms can be several times too low. The layer's copies are spectators, and whatever the equation names is added to them. Every structure has that same count, which stay whole on the slab but are arranged anew, and its energy is taken against the layer alone, as its own search arranged it, which needn't be the lowest way. What is added can squeeze the spectators into the rest of a small cell, which can cost more than on a wide face at this coverage. Only a metal atom that is added, bare or in a complex, may bond to spectators, and not if one of its ligands is their like. Any other bond to one counts as another species, and so as another step. Whether such a layer would form, or last at a process's temperature, isn't tested here.", "the_layer_alone_in_rev-vdW-DF2": {"copies_by_their_bonds": {"O to 3 Mo": 8, "O to 2 Mo": 6, "O to 4 Mo": 4, "O to 6 Mo": 2, "O to 5 Mo": 1}, "copies_under_a_slab_atom": 5, "it_rebuilds_the_face": "It moves atoms of the slab by up to about 1.4 Å."}, "known_errors": ["Against 9 binding energies of H, O and small molecules on Ru, Rh and Ir, derived from measurements, the mean absolute error was 0.33 eV (29% of the mean size) in rev-vdW-DF2, 0.49 (43%) in r²SCAN+rVV10, 0.33 (29%) in optB88-vdW and 0.29 (25%) in RPBE. In rev-vdW-DF2, all of them were too strong. RPBE's error is mostly that of NH₃ and two alkanes, which it binds too weakly or not at all. In rev-vdW-DF2, 7 differences between them of over 0.2 eV (0.61 on average) were 25% off, and 100% had the right sign. So rev-vdW-DF2 missed our pass mark (0.2 eV and 25%, with differences under 50% off and 85% right in sign). Trends between faces are barely tested. No measured case had a halogen, a precursor or a large ligand, or was on Mo or a compound.", "That check is of clean faces. Among spectators only two values were checked, water's binding among O on Ru and CO's barrier to burning among O on Rh (with 0.44 of a layer, against the measured 0.5), and the mean absolute error was 0.18 eV (20% of the mean size) in rev-vdW-DF2, 0.33 (37%) in r²SCAN+rVV10, 0.18 (21%) in optB88-vdW and 0.27 (30%) in RPBE. These are too few for a pass.", "A lower arrangement may exist. A fragment that is no step's reactant has seldom had such a start.", "Of 161 random states and tops on covered faces, a search twice as long from another seed found one lower by over 0.1 eV for 29 (18%), by 1.12 eV at most, and only a higher one for 25. It found one for 1 of the 2 that had none.", "In 14 random cases with no spin in the narrower cells, VASP's r²SCAN+rVV10 gave the saddles' heights over their two ends within 0.008 eV of this program's on average (1.0% of their mean size), and 0.04 eV at worst."], "search": "The learned potential PET-MAD relaxed 124 starts, and then 64 changes to the lowest. Some were set aside, as two spectators came within bonding distance (33 starts); one of the slab's atoms left its site (24 starts); it bonded to a spectator (13 starts). Another learned potential relaxed the lowest again. DFT relaxed 5 of the proposed structures.", "reaction": "H2O(g) → O* + H2(g)", "its_energy_eV": {"covered": {"rev-vdW-DF2": 0.4, "r²SCAN+rVV10": 0.31, "optB88-vdW": 0.33, "RPBE": 1.22, "range": "0.91 eV, 161% of their mean size (0.09 eV without RPBE)", "signs": "agree"}, "clean": {"rev-vdW-DF2": -1.82, "r²SCAN+rVV10": -1.94, "optB88-vdW": -1.89, "RPBE": -1.43}}, "rise_from_the_clean_face_eV": {"rev-vdW-DF2": 2.22, "r²SCAN+rVV10": 2.26, "optB88-vdW": 2.21, "RPBE": 2.65, "range": "0.44 eV, 19% of their mean size (0.05 eV without RPBE)", "signs": "agree"}, "in_rev-vdW-DF2": {"bonded": "O to 3 Mo", "bonded_on_the_clean_face": "O to 3 Mo", "bonds_to_the_slab_Å": {"O1–Mo(s)": [1.99, 2.05, 2.07]}, "bader_charge_e": -0.99, "work_function_eV": {"the_layer_alone": 6.28, "with_it": 6.42}, "wavenumbers_cm-1": "433 453 532", "to_the_nearest_spectators_Å": ["O1–O(l) 2.56", "O1–O(l) 2.72", "O1–O(l) 2.80"], "structure_Å": "O1 0.00 0.00 -0.32; Mo(s) 0.76 -1.29 -1.72; Mo(s) -1.30 0.85 -1.68; Mo(s) 1.36 1.37 -0.80; O(l) -1.08 -1.02 -2.41; O(l) 1.96 -1.88 -0.28; O(l) 0.64 2.58 0.57"}, "doubts": ["Some of these results are doubtful; see the notes after them."], "notes_on_the_results": {"doubts": ["O*, with the layer, moves an atom of the slab by about 1.32 Å, so it doesn't simply lie on the face as that was cut.", "In rev-vdW-DF2 4 of 5 starts of O* didn't stay as they were. The lowest of those moved an atom of the surface by 2.1 Å, 0.28 eV below the given state, which may be short-lived."]}, "run_times": ["a search for a fragment's layers with the learned potential PET-MAD (92 atoms): 1,956 s on 16 vCPUs (AMD EPYC).", "anneals by molecular dynamics, and relaxations with a learned potential, and not DFT (87 atoms): 154 s on one shared H100.", "relaxations with a learned potential, and not DFT, 2 runs (87 to 88 atoms): 2 to 3 s each on one shared H100.", "rev-vdW-DF2 relaxation of a slab in our DFT code, 10 runs (87 to 88 atoms): 86 to 200 s each on 16 vCPUs (AMD EPYC, Intel Xeon).", "rev-vdW-DF2 single point on a slab in our DFT code, with a search for lower electronic states, 3 runs (87 to 88 atoms): 32 to 620 s each on 16 vCPUs (AMD EPYC, Intel Xeon).", "a search for a fragment's poses with the learned potential PET-MAD (67 atoms): 57 s on 16 vCPUs (AMD EPYC).", "a search for a fragment's poses among spectators with the learned potential PET-MAD (88 atoms): 693 s on 16 vCPUs (AMD EPYC).", "r²SCAN+rVV10 single point on a slab in our DFT code, with a search for lower electronic states, 2 runs (87 to 88 atoms): 253 to 586 s each on 16 vCPUs (AMD EPYC, Intel Xeon).", "optB88-vdW single point on a slab in our DFT code, with a search for lower electronic states, 2 runs (87 to 88 atoms): 82 to 89 s each on 16 vCPUs (AMD EPYC).", "RPBE single point on a slab in our DFT code, with a search for lower electronic states, 2 runs (87 to 88 atoms): 56 to 75 s each on 16 vCPUs (AMD EPYC, Intel Xeon).", "rev-vdW-DF2 force constants of an adsorbate by finite differences in our DFT code (88 atoms): 106 s on 16 vCPUs (Intel Xeon)."]}